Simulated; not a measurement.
{"formula": "Cu", "space_group": "P6_3/mmc", "property": "optical response and colour of a metal", "method": {"name": "r²SCAN", "program": "dft", "known_error": "In our tests on 21 metals, its reflectance near 633 nm missed the measured one by 4 percentage points in the median, but by 19 to 28 in copper, TiN and AuAl₂, and in an earlier test by 38 in VN."}, "notes": ["The spectrum is that of independent particles, without local fields or spin–orbit coupling. The free electrons' damping isn't calculated, but taken as 0.1 eV. The transitions between bands are smeared by 0.1 eV, and their lifetimes, which would smooth peaks and dips, are left out.", "A reflectance is a flat surface's at normal incidence, and the colour is that of its mirror reflection in daylight. They and ε are means over polarisations. The film is free-standing and has that mean ε, and the sunlight is AM1.5G. The sphere is far smaller than the wavelength, and a value for a range is a mean over photon energy.", "r²SCAN puts the filled d bands of Cu too high, so any transitions from them begin too low, in a true metal by some tenths of an eV.", "The lowest plasmon is taken as the first energy at which ε₁ rises through zero with an ε₂ under 2, or under 5 if that zero is sharp. The strongest peak of energy loss can lie far higher. Over 8 eV ε₁ often grazes zero, so the plasmon can be many eV wide, and another zero could have counted. Its energy hasn't been tested against measurement."], "caution": "The crystal's structure or ground state is in some doubt; see the notes after the results.", "values": {"unscreened_plasma_energy_of_free_electrons_eV": 8.96, "least_unscreened_plasma_energy_over_polarisations_eV": 8.88, "polarisation_of_plasmon_and_onset": "none, as they are those of the mean ε", "lowest_plasmon_eV": 12.68, "interband_onset_eV": 1.16, "reflectance_percent": {"450 nm": 62, "550 nm": 68, "633 nm": 69, "650 nm": 69}, "permittivity_at_633_nm": {"ε1": -12, "ε2": 15}, "interband_ε2": {"0.5 eV": 0.06, "0.75 eV": 0.19, "1 eV": 0.58, "1.25 eV": 1.3, "1.5 eV": 3.1, "2 eV": 13, "3 eV": 7.5, "5 eV": 6.0}, "plasmonic_quality_−ε1/ε2_at_633_nm": 0.84, "colour_CIELAB": {"L*": 86, "a*": 0, "b*": 5, "C*": 5}, "sunlight_absorbed_by_an_opaque_piece_percent": 22, "daylight_through_a_10_nm_film_percent": 30, "width_of_hyperbolic_range_eV": 0.0, "absorption_of_a_small_sphere_in_water_um2_per_um3": {"400 to 700 nm": 22, "700 to 1350 nm": 3.6}, "mean_interband_ε2_from_800_to_2500_nm": 0.97}, "measured": ["Measured on Cu (Fm-3m): plasma energy 9.3 eV (bulk, Drude parameter).", "Measured on Cu (Fm-3m): plasma energy 9.3 eV (bulk).", "Measured on Cu (Fm-3m): plasma energy 8.8 eV (by fitting optical data)."], "structure": {"cell": {"a": 2.527, "c": 4.14}, "sites": [["Cu", "2c", "1/3", "2/3", 0.25]], "relaxed_in": "r²SCAN", "starting_structure": "a calculated one from the Open Quantum Materials Database"}, "ground_state": {"method": "r²SCAN", "program": "dft", "energy_above_hull_meV_per_atom": 9, "magnetic_order": "none"}, "notes_on_the_results": {"notes": ["The free electrons' plasma energy is 8.96 eV (8.9 across c and 9.1 along c). The mean ε₁ first rises through zero at 4.78 eV, but with an ε₂ of 4.4 that is too damped to count as a plasmon. With such a loss a zero counts only if its width is under a fifth of its energy, and this one's width is 1.32 eV. The lowest zero that is sharp, or has little loss, is the plasmon at 12.68 eV.", "Up to 8 eV, the mean ε₂ of the transitions between bands has local peaks of 15 at 1.9 eV and 6.4 at 5.2 eV. It first reaches 1 at 1.16 eV. A clear window, in which it stays under 1 just above the plasmon, is looked for only where the plasmon lies under 5 eV.", "At 633 nm, depending on the polarisation, it reflects 70% across c and 68% along c, a contrast of 2 points.", "Between 0.5 and 5 eV, a small sphere of it in water absorbs with its most prominent peak at 4.48 eV, where its cross-section for each volume is 90 μm² per μm³ and ε is −1.9 + 4.2i for the polarisation that absorbs most. The sphere's plasmon needs ε₁ near −3.5 and a small ε₂.", "From 4.67 eV to 4.82 eV, ε₁ is negative for one polarisation and positive for another. But to count as hyperbolic it has to be larger in size than ε₂ in both, and no such range is 0.05 eV wide. Within that stretch it comes nearest at 4.76 eV, where ε is −0.50 + 3.9i across c and 0.62 + 5.1i along c.", "The remaining notes are on the crystal's structure and ground state.", "Another structure of this formula, a measured one (COD 9013014) in space group Fm-3m, lies 9 meV per atom below the crystal."]}, "run_times": {"this_property": ["r²SCAN single point with independent-particle optics (2 atoms, 3,179 k-points, 29 bands, k·p interpolation between the k-points): 24 s on 4 vCPUs (AMD EPYC)."]}}